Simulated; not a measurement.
{"formula": "Ni0.75Fe2.25P", "space_group": "I-4", "property": "random alloy", "of": {"alloy": "(Ni1-xFex)3P", "x": 0.75}, "method": {"name": "r²SCAN on a special quasirandom cell of 64 atoms, at 0 K and without the entropy of mixing", "program": "The DFT code, and icet 4.0 for the arrangement", "known_error": "We have no test on such alloys, and in our tests on eight alloys of two metals, the mixing energy missed the measured or fitted one by 17 meV per atom on average, and by 48 in Cu–Au."}, "notes": ["In our tests on metals, r²SCAN made strong magnets' moments 14% too large on average, and gave moments to many that have no magnetic order, which can also shift a mixing energy.", "Without a U, r²SCAN's gap in a compound with moments on an open d shell can be several times too narrow, or missing.", "Ni is spread evenly over 3 kinds of site, though real atoms may prefer one.", "The formation energy is relative to ferromagnetic bcc Fe, ferromagnetic fcc Ni and black P (measured enthalpies usually start from red P or else from white P, which lies higher).", "r²SCAN puts the magnetic metals Cr, Fe and Co too low in energy beside many of their compounds, so one that has been made can seem unstable, most of all where that element is among its competing phases. In our tests, the formation energies of CoSb, Co₂P, Zr₂Co, HfCo₂, FeGe, FeSi and Cr₃Si lay about 0.1 to 0.2 eV per atom above measured ones, but those of Pt's alloys with Cr or Fe (CrPt₃, FePt, FePt₃ and Fe₃Pt) lay about as far below."], "values": {"mixing_energy_meV_per_atom": 12.9, "interaction_parameter_eV_per_shared_site": 0.092, "formation_energy_eV_per_atom": -0.294, "net_spin_moment_μB_per_atom": 1.37, "mean_sizes_of_spin_moments_in_atomic_spheres_μB": {"Fe": 2.45, "Ni": 0.25, "P": 0.06}, "density_g_per_cm3": 7.39, "volume_Å3_per_atom": 11.26, "volume_above_vegards_law_percent": 0.7}, "structure": {"cell": {"a": 9.038, "c": 4.413}, "sites": [[{"Ni": 0.25, "Fe": 0.75}, "8g", 0.0311, 0.1391, 0.2388], [{"Ni": 0.25, "Fe": 0.75}, "8g", 0.0789, 0.6068, 0.017], [{"Ni": 0.25, "Fe": 0.75}, "8g", 0.1699, 0.7189, 0.4939], ["P", "8g", 0.046, 0.2087, 0.7392]], "relaxed_in": "r²SCAN", "starting_structure": "one between the relaxed Ni3P and Fe3P, both begun in the structure of Ni3P, which is a measured one from the Crystallography Open Database"}, "ground_state": {"method": "r²SCAN", "program": "dft", "energy_above_hull_meV_per_atom": 22}, "notes_on_the_results": {"notes": ["Among measured and predicted phases the hull is of Fe3P (I-4) and Fe4Ni5P3 (P1), and lies 9 meV per atom below the end members in this structure, from which the mixing energy is taken.", "The mixing energy takes the end members on the cell's own k-points, and would be 12.9 meV per atom with them on their usual meshes. In our tests on small cells of metals, the k-points left errors of up to 4 meV per atom in the mixing energy.", "The cell's spins were started in the ferromagnetic order that was found for Fe3P. No other start was tried, so a lower state may exist, and a real alloy's spins may be disordered. The mixing energy is taken from each end member's own lowest state, which for Ni3P has no moments.", "The structure is the supercell's average, in Ni3P's symmetry, and the atoms lie up to 0.11 Å from its sites. A learned potential took the relaxation's first steps, and DFT finished it."]}, "run_times": {"this_property": ["r²SCAN single point, 9 runs (16 atoms): from 16 s (192 k-points, light settings) to 3.5 min (648 k-points) on 4 vCPUs, summing to 10 min.", "r²SCAN single point, 2 runs (32 atoms, spin-polarised, light settings): 26 s (90 k-points) and 97 s (96 k-points) on 16 vCPUs.", "r²SCAN single point (32 atoms, 96 k-points, spin-polarised, light settings): 5 s on one H100 GPU.", "r²SCAN relaxation (16 atoms, 320 k-points, 5 steps): 30 s on 16 vCPUs (AMD EPYC).", "r²SCAN single point with band energies (16 atoms, 320 k-points, bands at 193 k-points): 19 s on 16 vCPUs (AMD EPYC).", "The learned potential PET-OMat, first guess at the structure, which DFT may not use (16 atoms): 10 s on 4 vCPUs (AMD EPYC).", "r²SCAN single point, 3 runs: from 15 s (16 atoms, 180 k-points, light settings) to 43 s (32 atoms, 24 k-points, spin-polarised) on 4 vCPUs (AMD EPYC), summing to 75 s.", "r²SCAN single point, 28 runs: from 10 s (16 atoms, 180 k-points, spin-polarised, light settings) to 9.3 min (64 atoms, 144 k-points, spin-polarised) on 16 vCPUs (AMD EPYC), summing to 19 min.", "r²SCAN relaxation, 5 runs (spin-polarised): from 47 s (16 atoms, 192 k-points, 10 steps) to 9.7 min (64 atoms, 60 k-points, 6 steps) on 16 vCPUs (AMD EPYC), summing to 16 min.", "r²SCAN single point with band energies (16 atoms, 648 k-points, bands at 193 k-points, spin-polarised): 60 s on 16 vCPUs (AMD EPYC).", "The learned potential PET-OMat, relaxations of the shaken end members, with the choice of their supercell (64 atoms): 28 s on 4 vCPUs (AMD EPYC).", "icet and the learned potential PET-OMat, search for a special quasirandom structure, and its relaxation to start DFT from (64 atoms): 48 s on 4 vCPUs (AMD EPYC).", "Together these used 11 vCPU-hours and 5 s of an H100.", "Its runs, timed or not, include those on its pure end members."]}}